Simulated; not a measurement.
{"formula": "Y5In3", "space_group": "P6_3/mcm", "property": "orbital make-up of the electronic states", "method": {"name": "r²SCAN, with Löwdin's projections of the states", "program": "our DFT code", "known_error": "In our tests on 61 crystals, our DFT code and VASP agreed within 0.05 eV on a centre and 1 point on a share nine times in ten, but another choice of orbitals often changes a share by 10 to 60% of itself, and typically moves a centre by 0.1 eV, or by 0.3 for an early metal's d and 0.7 for a metal's p."}, "notes": ["Our DFT code projects the states on free atoms' orbitals, made orthogonal by Löwdin's method, and our own script averages over energy, so counts and shares are approximate.", "A shell's centre is the mean energy of the middle 80% of its filled states, over all its element's atoms, and its marks are the means around their 10% and 90% points. Its count includes its share of the bonds, so a formally empty shell has one too.", "Energies are from the Fermi level, and states are counted down to −17 eV. A shell may have gaps between its marks, so its centre is a mean and needn't be a level. Weight in a distant band can pull a mark far out, and the centre too.", "Densities of states are of both spins, and are converged to about 5%, except beside narrow peaks and in dips. Those at the Fermi level are averaged over about 0.1 eV, so beside a steep edge they take in its tail.", "The rest of the states lies in shells that aren't named, such as most elements' outer s, or in no orbital, as between the atoms. Most metals' empty p shells aren't projected on, so their neighbours' counts and shares take in part of that weight.", "The d shell of Y is wide enough to take in part of the neighbours' states, so its weight in the filled states and at the Fermi level can be too high.", "These states are calculated without spin–orbit coupling, which would split In 5p."], "values": {"filled_shells": {"Y 4d": {"electrons_per_atom": 1.9, "centre_eV": -1.14, "lower_mark_eV": -4.4, "upper_mark_eV": -0.1}, "In 5s": {"electrons_per_atom": 1.2, "centre_eV": -5.34, "lower_mark_eV": -6.4, "upper_mark_eV": -3.2}, "In 5p": {"electrons_per_atom": 2.6, "centre_eV": -1.25, "lower_mark_eV": -3.2, "upper_mark_eV": -0.2}}, "states_at_the_fermi_level_per_eV_per_atom": 1.19, "mean_states_per_eV_per_atom_in_ranges_from_the_fermi_level": {"−1.5 to 0 eV": 1.03, "−0.3 to 0 eV": 1.52, "0 to 0.3 eV": 0.7, "0 to 1.5 eV": 0.75}, "shares_at_the_fermi_level_percent": {"Y 4d": 66, "In 5p": 28, "In 5s": 1, "the rest": 4}, "states_at_the_fermi_level_per_eV_per_atom_of_its_element": {"Y 4d": 1.26, "In 5s": 0.023, "In 5p": 0.9}}, "structure": {"cell": {"a": 9.057, "c": 6.628}, "sites": [["Y", "4d", "1/3", "2/3", 0], ["Y", "6g", 0.2401, 0, 0.25], ["In", "6g", 0.5996, 0, 0.25]], "relaxed_in": "r²SCAN", "starting_structure": "a calculated one from the Open Quantum Materials Database"}, "ground_state": {"method": "r²SCAN", "program": "our DFT code", "energy_above_hull_meV_per_atom": 21, "magnetic_order": "none"}, "notes_on_the_results": {"notes": ["Within 1.5 eV of the Fermi level the density of states, per eV and atom and averaged over about 0.1 eV, is highest (1.70) at −0.10 eV. It stays above half of that from −0.78 to +0.08 eV. Within 1.5 eV of the Fermi level it is lowest (0.47) at −1.40 eV.", "The remaining notes are on the crystal's structure and ground state.", "Another structure of this formula, one built by analogy in space group I4/mcm, lies 18 meV per atom below the crystal."]}, "run_times": {"this_property": ["Our DFT code, r²SCAN single point with density of states (16 atoms, 150 k-points, 810-point k-mesh for the density of states): 36 s on 16 vCPUs (Intel Xeon)."]}}